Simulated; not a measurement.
{"reaction": "[Bi(C₅H₇O₂)(H₂O)₆]²⁺ ⇌ [Bi(C₅H₇O₂)(OH)(H₂O)₂]⁺ + 3 H₂O + H⁺", "what": "Loss of a proton from Bi(III) with 1 × acetylacetonate, at a net charge of +2", "ligand": {"name": "acetylacetonate", "as_a_neutral_molecule": "C₅H₈O₂", "SMILES_without_its_movable_protons,_and_with_its_donors_numbered": "CC(=[O:1])[CH-:3]C(C)=[O:2]"}, "about": "An equilibrium in water at 25 °C and infinite dilution, of the sort that decides what wet etches, cleans and polishes dissolve and keep in solution. A complex here has one central atom, and is given in its lowest form found, with whatever number of bound waters that has. Ions and ligands are crossed to fill series, so many of these species would really precipitate, polymerise or react further, or form too slowly to be seen, and none of that is considered.", "series": ["Loss of a proton from M(III) with 1 × acetylacetonate, at a net charge of +2", "Loss of a proton from Bi(III) with 1 × L, at a net charge of +2", "Loss of a proton from Bi(III) with n × acetylacetonate, at a net charge of +3 − n", "Loss of a proton from Bi(III) with 1 × acetylacetonate, at a net charge of q"], "method": {"solvent": "There are two models of the water, both inside a continuum. The fuller one gives each solute 12 explicit outer waters, beyond any that are bound to its centre. The other has no outer waters. The continuum has no hydrogen bonds, and hydrates small or highly charged ions too weakly, so without outer waters a reaction that neutralises charge is often too favourable by many powers of ten.", "structures": "The learned potential OrbMol-v2, with a cheap continuum and corrections from DFT, searched the number of bound waters, the donors, the protons' places, the shape and the conformation. The lowest forms were then relaxed in B3LYP-D4 by PySCF, in C-PCM water with SMD's radii, with def2-SVP on H to F, def2-TZVP on heavier atoms (less the main groups' f functions), and diffuse functions on N, chalcogens and halogens. They were ranked by their free energy in ωB97M-V, the main method, less 8 kJ/mol for each bound water, which is our estimate of its gain from outer waters. The lowest was given outer waters, as were any close second and any likely form with one or two more bound waters, which may last only among outer ones. The lowest of those was then taken, by that method and the potential's vibrations, or by DFT's own where those were in doubt. It's used in every method. The model with no outer waters uses the form from which that cluster was begun, which needn't be its own lowest. Except under its clusters, a species is described below as it is with no outer waters.", "outer_waters": "The learned potential searched about 250 arrangements of the outer waters on that form, and B3LYP-D4 relaxed the whole of the likeliest cluster in which the solute keeps its protons and ligands. Its vibrations are from one-sided differences of DFT's forces, less the potential's estimate of their anharmonic error. A solute X has the chemical potential of X(H₂O)₁₂, less that of (H₂O)₁₂ at a twelfth of the liquid's concentration. One minimum so stands for the liquid's many arrangements. Bound waters may come off as it relaxes, which leaves more than 12 outer ones, and those further ones are subtracted at water's own chemical potential. The solute's conformation isn't searched again among the waters, so it may keep an inner hydrogen bond that they would really open. A free ligand, or an ion with only water's ligands, usually has the mean of two or three independent searches. Any CCSD(T) value with outer waters is ωB97M-V's, plus what CCSD(T) changes in the reaction without them, in which each proton is for this counted as H₃O⁺ less H₂O. There is none if a species has another form among the waters.", "free_energies": "All methods share the terms for nuclear motion: a rigid rotor with B3LYP-D4's unscaled harmonic vibrations, from differences of its forces, with Grimme's free-rotor entropy for modes under about 100 cm⁻¹. Small imaginary wavenumbers, which waters' nearly free turns often give, count as real. The terms include the spin's multiplicity and the symmetry number, which for a complex and its clusters is that of its donors on the nearest ideal polyhedron, halved if it's chiral and its ligand isn't. A linear complex has the whole molecule's, if that is larger. Other forms, conformers and orbital degeneracy aren't counted. Solutes are at 1 mol/L, and water is the pure liquid.", "energies": "Final energies are single points by PySCF, in the def2-TZVPD basis with density fitting, in SMD's continuum of water at 25 °C, with SMD18's radii for Br and I and at least 2 Å for each metal. Elements past Kr have def2's scalar-relativistic core potentials, and there is no other relativity, no spin–orbit coupling and no counterpoise correction. The second continuum is C-PCM, with 1.2 times the van der Waals radii (1.32 Å for H, and at least 2.4 Å for metals) and no surface tensions. The values in a vacuum are on the same structures. There most ions with two or more negative charges don't bind their last electrons, which only the basis holds in.", "water": "With outer waters, a water molecule's chemical potential is the step from (H₂O)₁₂ to (H₂O)₁₃, by the means of about 16 searches of each. Without them, it's that of one molecule in the continuum, at 55.34 mol/L.", "protons": "With outer waters, the proton's chemical potential is calculated, as the step from (H₂O)₁₂ to H⁺(H₂O)₁₂. Without them it isn't calculated: its hydration free energy is −1112.5 kJ/mol, which Tissandier and colleagues derived from measurements (as given by Kelly, Cramer and Truhlar, J. Phys. Chem. B 111, 408).", "properties": "Charges, spins and Wiberg's bond orders are of ωB97M-V's orbitals in SMD, in intrinsic atomic orbitals that are built on the free atoms' Hartree–Fock orbitals. The frontier levels are that calculation's too, where the lowest empty one is often a diffuse state, and the dipole is about the centre of mass.", "tests": "Of 464 species that were searched again with twice the starts, 13 came out over 14 kJ/mol lower with outer waters, which is 2.5 powers of ten in a constant, and 13 as much higher. The largest fall was 25 kJ/mol. Of 925 searches of outer waters on ions that had several, 1 ended over 25 kJ/mol above their middle one, or the lower of two. Such a stray is left out, but wouldn't be noticed in a complex with a ligand, which nearly always has only one. In 189 reactions with no outer waters, ωB97M-V/def2-QZVPPD was 2.9 kJ/mol from the main method on average (4.2% of their free energies' mean size). In 189 reactions with no outer waters, ωB97M-V by Psi4 was 0.9 kJ/mol from the main method on average (1.3% of their free energies' mean size).", "runs": "The runs below include those on rival forms, whose warnings needn't apply to the forms that are used."}, "results": [{"model": "with 12 outer waters", "equation": "[Bi(C₅H₇O₂)(H₂O)₆]²⁺ ⇌ [Bi(C₅H₇O₂)(OH)(H₂O)₂]⁺ + 3 H₂O + H⁺", "known_error": "Against 183 pKa values of complexes and oxoacids that were measured, or follow from measured constants, ωB97M-V's values with 12 outer waters were 1.6 powers of ten off on average (26% of their mean size), with a mean error of −0.3. The other methods' average misses were: PBE0-D3(BJ) 2.2, r²SCAN-D4 2.6, CCSD(T) 2.1 (on 81). Between like-charged cases that differ only in the ion or the ligand, the 1548 changes were off by 55% of their measured mean size, and 90% of the 1221 of a power of ten or more had the right sign. Within one oxidation state, the 563 changes were off by 80% of their measured mean size, and 85% of the 362 of a power of ten or more had the right sign. The check of ωB97M-V, whose marks were 2 powers of ten, 50% and 85%, was missed. For the 27 with this case's charges, the mean error was −0.4, with a standard deviation of 1.6. For the 4 with this ion, the mean error was +0.4. Too few have this ligand to give an error for those.", "scatter": "Independent searches of one solute's outer waters scatter by about 6 kJ/mol, which here is a standard deviation of about 1.4 in the value.", "pKa": {"ωB97M-V": 3.7, "PBE0-D3(BJ)": 0.0, "r²SCAN-D4": 1.3}, "agreement": "The 3 methods agree in sign, and span 3.7, or 100% of ωB97M-V's value. They share the structures and the model of the water, whose errors aren't in that spread."}, {"model": "with no outer waters", "equation": "[Bi(C₅H₇O₂)(H₂O)₆]²⁺ ⇌ [Bi(C₅H₇O₂)(OH)(H₂O)₂]⁺ + 3 H₂O + H⁺", "known_error": "Against 184 pKa values of complexes and oxoacids that were measured, or follow from measured constants, ωB97M-V's values with no outer waters were 3.7 powers of ten off on average (61% of their mean size), with a mean error of −1.6. The other methods' average misses were: PBE0-D3(BJ) 3.7, r²SCAN-D4 3.6, LC-ωPBE-D3(BJ) 3.8, CCSD(T) 4.3 (on 98). Between like-charged cases that differ only in the ion or the ligand, the 1583 changes were off by 91% of their measured mean size, and 87% of the 1256 of a power of ten or more had the right sign. Within one oxidation state, the 564 changes were off by 118% of their measured mean size, and 85% of the 363 of a power of ten or more had the right sign. The check of ωB97M-V, whose marks were 2 powers of ten, 50% and 85%, was missed. For the 27 with this case's charges, the mean error was −3.1, with a standard deviation of 2.6. For the 4 with this ion, the mean error was −2.9. Too few have this ligand to give an error for those.", "pKa": {"ωB97M-V": -3.0, "PBE0-D3(BJ)": -0.8, "r²SCAN-D4": -0.5, "LC-ωPBE-D3(BJ)": -2.0}, "agreement": "The 4 methods agree in sign, and span 2.5, or 83% of ωB97M-V's value. They share the structures and the model of the water, whose errors aren't in that spread.", "in_another_continuum": {"ωB97M-V in C-PCM": -2.3}}], "free_energy's_parts_kJ_per_mol": {"ωB97M-V energy in a vacuum": 804.3, "ωB97M-V SMD solvation": 417.7, "the protons' cited hydration": -1112.5, "B3LYP-D4 nuclear motion, with spin and symmetry": -126.5, "total with no outer waters": -17.0, "ωB97M-V change to the model with outer waters": 38.3, "total with 12 outer waters": 21.3}, "species": [{"species": "[Bi(C₅H₇O₂)(H₂O)₆]²⁺", "spin": "singlet", "coordination_number": 8, "shape": "square antiprismatic", "bonds_to_the_centre": [{"donor": "carbonyl O of C₅H₇O₂", "B3LYP-D4_lengths_Å": [2.29, 2.317], "ωB97M-V_bond_orders": [0.4, 0.37]}, {"donor": "H₂O", "B3LYP-D4_lengths_Å": [2.52, 2.523, 2.601, 2.607, 2.609, 2.731], "ωB97M-V_bond_orders": [0.23, 0.23, 0.18, 0.18, 0.18, 0.13]}], "ωB97M-V_charges_e": {"Bi": 1.8, "C₅H₇O₂": -0.49, "H₂O, on average": 0.11}, "most_positive_proton": {"on": "O", "ωB97M-V_charge_e": 0.433, "B3LYP-D4_bond_length_Å": 0.972}, "ωB97M-V_levels_eV": {"highest filled": -9.154, "lowest empty": 0.431}, "ωB97M-V_dipole_D": 5.81, "ωB97M-V_SMD_solvation_energy_kJ_per_mol": -808.8, "B3LYP-D4_zero_point_energy_kJ_per_mol": 666.9, "symmetry_number": 1, "searched": {"relaxations by the learned potential": 220, "constitutions ranked by DFT": 32, "forms that DFT began to relax": 9}, "other_forms": [{"form": "[Bi(C₅H₇O₂)(H₂O)₅]²⁺", "spin": "singlet", "shape": "pentagonal bipyramidal", "donors": {"carbonyl O of C₅H₇O₂": 2, "H₂O": 5}, "free_energy_above_it_with_no_outer_waters_kJ_per_mol": {"ωB97M-V": -3.7, "PBE0-D3(BJ)": -4.1, "r²SCAN-D4": -1.0, "LC-ωPBE-D3(BJ)": -7.1}}, {"form": "[Bi(C₅H₇O₂)(H₂O)₃]²⁺", "spin": "singlet", "shape": "square pyramidal", "donors": {"carbonyl O of C₅H₇O₂": 2, "H₂O": 3}, "free_energy_above_it_with_no_outer_waters_kJ_per_mol": {"ωB97M-V": -1.1, "PBE0-D3(BJ)": -3.2, "r²SCAN-D4": 6.8, "LC-ωPBE-D3(BJ)": -11.0}}], "B3LYP-D4_harmonic_wavenumbers_cm⁻¹": "23 32 40 54 61 62 70 73 81 87 89 96 100 102 110 118 120 128 132 147 155 157 167 176 177 190 192 200 217 220 238 266 313 365 382 393 395 411 419 426 445 461 470 474 524 525 561 569 667 675 820 950 962 1025 1030 1037 1039 1221 1287 1352 1356 1368 1420 1422 1430 1439 1551 1557 1559 1566 1569 1571 1572 1586 3035 3035 3110 3111 3160 3160 3224 3733 3740 3744 3747 3750 3757 3814 3820 3824 3826 3828 3836", "B3LYP-D4_atoms_Å": "Bi 0.000 0.000 0.000; C -0.022 -3.210 3.316; C -0.482 -1.978 2.586; O 0.201 -1.687 1.536; C -1.576 -1.250 3.077; C -2.127 -0.077 2.530; C -3.294 0.579 3.216; O -1.719 0.513 1.467; H -0.635 -3.427 4.200; H -0.052 -4.070 2.626; H 1.029 -3.076 3.620; H -2.043 -1.629 3.985; H -3.614 0.034 4.113; H -4.136 0.650 2.508; H -3.016 1.609 3.492; O 2.515 -0.225 0.626; O 1.572 1.211 -1.876; O -1.466 1.773 -1.225; O 0.867 -1.898 -1.566; O -1.943 -1.386 -0.819; O 0.805 2.024 1.268; H 2.696 -1.109 0.987; H 3.066 -0.156 -0.172; H 1.774 2.121 -1.606; H 1.094 1.307 -2.716; H -2.198 2.059 -0.654; H -0.958 2.582 -1.406; H 0.580 -2.773 -1.257; H 1.838 -1.929 -1.540; H -2.004 -1.420 -1.788; H -2.788 -1.008 -0.521; H 1.661 1.823 1.683; H 0.204 2.245 2.000", "forms_compared_with_outer_waters": {"about": "Each is from its own search, and as DFT left it. Their free energies are by ωB97M-V and the learned potential's vibrations, and are unsure by about 10 kJ/mol. ", "forms": [{"form": "[Bi(C₅H₇O₂)(H₂O)₆]²⁺", "spin": "singlet", "shape": "dodecahedral", "donors": {"carbonyl O of C₅H₇O₂": 2, "H₂O": 6}, "free_energy_kJ_per_mol": 0}, {"form": "[Bi(C₅H₇O₂)(H₂O)₅]²⁺", "spin": "singlet", "shape": "capped octahedral", "donors": {"carbonyl O of C₅H₇O₂": 2, "H₂O": 5}, "free_energy_kJ_per_mol": 1}]}, "its_clusters_with_outer_waters": [{"hydrogen_bonds_given_to_the_outer_waters": 11, "hydrogen_bonds_taken_from_them": 6, "ωB97M-V_charge_on_them_e": 0.37, "B3LYP-D4_bonds_to_the_centre_Å": {"carbonyl O of C₅H₇O₂": [2.357, 2.359], "H₂O": [2.449, 2.498, 2.525, 2.679, 2.681, 2.743]}, "ωB97M-V_chemical_potential_less_that_with_no_outer_waters_kJ_per_mol": -9.5}], "the_first_cluster's_B3LYP-D4_atoms_Å": "Bi 0.000 0.000 0.000; C 0.612 -2.548 3.834; C -0.146 -1.672 2.876; O 0.330 -1.619 1.680; C -1.302 -1.009 3.313; C -2.185 -0.260 2.516; C -3.506 0.174 3.085; O -1.972 0.069 1.293; H 0.163 -2.561 4.834; H 0.650 -3.575 3.435; H 1.653 -2.189 3.900; H -1.598 -1.172 4.348; H -3.573 -0.011 4.164; H -4.309 -0.388 2.578; H -3.670 1.240 2.872; O 2.642 0.042 0.440; O 1.280 0.975 -2.221; O -1.044 2.179 -0.732; O 0.942 -2.033 -1.473; O -1.895 -0.929 -1.336; O 0.534 1.505 1.856; H 2.863 -0.552 1.174; H 3.086 -0.326 -0.362; H 1.341 1.939 -2.029; H 0.715 0.889 -3.035; H -1.707 2.628 -0.155; H -0.277 2.804 -0.853; H 1.059 -2.814 -0.874; H 1.849 -1.767 -1.741; H -1.674 -1.221 -2.253; H -2.675 -0.340 -1.368; H 1.281 2.102 1.622; H -0.213 2.085 2.172; O 2.775 2.762 0.878; H 2.997 1.822 0.689; H 3.495 3.107 1.428; O -1.455 3.044 2.790; H -2.119 3.173 2.075; H -1.140 3.934 3.009; O -3.169 3.252 0.631; H -3.531 4.068 0.254; H -3.701 2.509 0.262; O -0.298 0.663 -4.402; H -0.527 -0.279 -4.249; H -1.069 1.178 -4.072; O -2.183 2.293 -3.204; H -1.834 2.202 -2.282; H -3.125 2.074 -3.152; O -1.529 4.882 -3.924; H -1.427 4.884 -4.888; H -1.787 3.956 -3.695; O 3.300 -0.733 -2.061; H 4.066 -0.724 -2.653; H 2.702 0.014 -2.324; O 0.719 5.796 -2.641; H -0.101 5.493 -3.108; H 0.441 6.559 -2.113; O 1.171 -3.914 0.456; H 0.971 -3.152 1.049; H 2.085 -4.164 0.659; O 1.182 3.518 -1.250; H 1.831 3.534 -0.516; H 1.123 4.410 -1.674; O -3.954 0.831 -0.381; H -3.331 0.518 0.322; H -4.801 0.403 -0.186; O -0.756 -1.943 -3.577; H -1.033 -2.781 -3.977; H -0.058 -2.160 -2.909"}, {"species": "[Bi(C₅H₇O₂)(OH)(H₂O)₂]⁺", "spin": "singlet", "coordination_number": 5, "shape": "irregular, and nearest to square pyramidal", "opposite_each_other": ["H₂O and carbonyl O of C₅H₇O₂", "H₂O and carbonyl O of C₅H₇O₂"], "bonds_to_the_centre": [{"donor": "carbonyl O of C₅H₇O₂", "B3LYP-D4_lengths_Å": [2.268, 2.275], "ωB97M-V_bond_orders": [0.42, 0.4]}, {"donor": "OH", "B3LYP-D4_lengths_Å": [2.125], "ωB97M-V_bond_orders": [0.71]}, {"donor": "H₂O", "B3LYP-D4_lengths_Å": [2.56, 2.59], "ωB97M-V_bond_orders": [0.2, 0.19]}], "ωB97M-V_charges_e": {"Bi": 1.78, "C₅H₇O₂": -0.46, "OH": -0.55, "H₂O, on average": 0.12}, "most_positive_proton": {"on": "O", "ωB97M-V_charge_e": 0.43, "B3LYP-D4_bond_length_Å": 0.972}, "ωB97M-V_levels_eV": {"highest filled": -9.193, "lowest empty": 0.371}, "ωB97M-V_dipole_D": 4.22, "ωB97M-V_SMD_solvation_energy_kJ_per_mol": -298.7, "B3LYP-D4_zero_point_energy_kJ_per_mol": 449.8, "symmetry_number": 1, "searched": {"relaxations by the learned potential": 220, "constitutions ranked by DFT": 32, "forms that DFT began to relax": 9}, "other_forms": [{"form": "[Bi(C₅H₇O₂)(OH)(H₂O)₃]⁺", "spin": "singlet", "shape": "pentagonal pyramidal", "donors": {"carbonyl O of C₅H₇O₂": 2, "OH": 1, "H₂O": 3}, "free_energy_above_it_with_no_outer_waters_kJ_per_mol": {"ωB97M-V": 1.8, "PBE0-D3(BJ)": 4.2, "r²SCAN-D4": -0.4, "LC-ωPBE-D3(BJ)": 6.1}}, {"form": "[Bi(C₅H₇O₂)(OH)(H₂O)]⁺", "spin": "singlet", "shape": "seesaw", "donors": {"carbonyl O of C₅H₇O₂": 2, "H₂O": 1, "OH": 1}, "free_energy_above_it_with_no_outer_waters_kJ_per_mol": {"ωB97M-V": -1.5, "PBE0-D3(BJ)": -2.1, "r²SCAN-D4": 0.3, "LC-ωPBE-D3(BJ)": -3.8}}], "B3LYP-D4_harmonic_wavenumbers_cm⁻¹": "42 45 51 65 86 94 103 128 132 139 161 165 167 173 180 184 214 226 246 386 400 416 418 463 492 496 562 572 669 677 822 868 950 964 1026 1031 1037 1038 1220 1287 1350 1357 1363 1420 1421 1430 1436 1558 1571 1572 1579 3036 3036 3111 3112 3162 3162 3225 3743 3744 3772 3820 3821", "B3LYP-D4_atoms_Å": "Bi 0.000 0.000 0.000; C 1.654 2.041 3.761; C 0.647 1.337 2.896; O 1.005 1.173 1.671; C -0.575 0.923 3.452; C -1.641 0.295 2.789; C -2.902 -0.021 3.544; O -1.657 -0.048 1.548; H 1.298 2.176 4.789; H 1.888 3.022 3.317; H 2.590 1.457 3.768; H -0.724 1.140 4.509; H -2.849 0.294 4.593; H -3.751 0.480 3.051; H -3.091 -1.106 3.491; O 0.777 -1.800 0.819; O -1.695 -1.614 -1.108; O 2.415 -0.037 -0.847; H 3.056 -0.217 -0.139; H 0.134 -2.181 1.440; H -2.092 -2.230 -0.470; H 2.688 0.816 -1.225; H -2.448 -1.142 -1.502", "forms_compared_with_outer_waters": {"about": "Each is from its own search, and as DFT left it. Their free energies are by ωB97M-V and the learned potential's vibrations, and are unsure by about 10 kJ/mol. ", "forms": [{"form": "[Bi(C₅H₇O₂)(OH)(H₂O)₂]⁺", "spin": "singlet", "shape": "square pyramidal", "donors": {"carbonyl O of C₅H₇O₂": 2, "OH": 1, "H₂O": 2}, "free_energy_kJ_per_mol": 0}, {"form": "[Bi(C₅H₇O₂)(OH)(H₂O)₄]⁺", "spin": "singlet", "shape": "pentagonal bipyramidal", "donors": {"carbonyl O of C₅H₇O₂": 2, "OH": 1, "H₂O": 4}, "free_energy_kJ_per_mol": 8}, {"form": "[Bi(C₅H₇O₂)(OH)(H₂O)₃]⁺", "spin": "singlet", "shape": "pentagonal pyramidal", "donors": {"carbonyl O of C₅H₇O₂": 2, "OH": 1, "H₂O": 3}, "free_energy_kJ_per_mol": 15}]}, "its_clusters_with_outer_waters": [{"hydrogen_bonds_given_to_the_outer_waters": 5, "hydrogen_bonds_taken_from_them": 5, "ωB97M-V_charge_on_them_e": 0.09, "B3LYP-D4_bonds_to_the_centre_Å": {"carbonyl O of C₅H₇O₂": [2.289, 2.326], "OH": [2.138], "H₂O": [2.423, 2.608]}, "ωB97M-V_chemical_potential_less_that_with_no_outer_waters_kJ_per_mol": -5.3}], "the_first_cluster's_B3LYP-D4_atoms_Å": "Bi 0.000 0.000 0.000; C 2.313 1.458 3.678; C 1.101 1.108 2.861; O 1.321 0.960 1.604; C -0.148 0.975 3.495; C -1.390 0.766 2.876; C -2.642 0.729 3.706; O -1.565 0.609 1.610; H 2.074 1.619 4.736; H 2.780 2.365 3.261; H 3.050 0.643 3.585; H -0.160 1.110 4.576; H -2.447 0.936 4.765; H -3.364 1.461 3.310; H -3.103 -0.267 3.606; O 0.210 -1.817 1.108; O -1.630 -1.477 -1.401; O 2.231 -0.496 -0.805; H 2.838 -0.893 -0.109; H -0.682 -2.107 1.428; H -1.738 -2.414 -1.107; H 2.675 0.364 -1.059; H -1.179 -1.547 -2.283; O -1.846 -4.131 -0.596; H -2.245 -4.811 -1.158; H -0.876 -4.324 -0.554; O 2.186 -2.248 2.855; H 2.141 -3.184 3.100; H 1.402 -2.094 2.260; O 0.819 -4.015 -0.335; H 1.512 -4.541 0.128; H 0.672 -3.203 0.220; O 4.378 -3.606 -0.913; H 5.191 -3.799 -1.403; H 3.702 -3.354 -1.585; O 2.105 -2.760 -2.384; H 1.603 -3.283 -1.707; H 2.202 -1.883 -1.947; O -0.200 -1.847 -3.694; H 0.652 -2.185 -3.328; H 0.037 -1.047 -4.186; O 3.600 1.762 -1.222; H 4.134 1.614 -0.399; H 3.075 2.557 -1.044; O 4.988 1.006 1.022; H 4.673 0.072 1.047; H 4.613 1.414 1.817; O 2.994 -5.336 0.748; H 3.602 -4.782 0.205; H 3.176 -5.080 1.665; O 3.942 -1.554 0.919; H 3.390 -1.904 1.665; H 4.223 -2.321 0.373; O -2.327 -2.768 1.780; H -2.906 -2.057 1.427; H -2.277 -3.404 1.035; O -3.725 -0.641 0.458; H -3.254 -0.859 -0.368; H -3.087 -0.055 0.924"}], "run_times": ["a search by a learned potential (OrbMol-v2, with a cheap continuum), with single points and forces by B3LYP-D4 in C-PCM water in PySCF, 2 runs (35 to 36 atoms): 704 to 997 s each on 16 vCPUs (AMD EPYC, Intel Xeon).", "relaxation of the likeliest forms by B3LYP-D4 in C-PCM water, in PySCF, 2 runs (32 to 33 atoms): 961 to 1,309 s each on 16 vCPUs (AMD EPYC).", "a search by a learned potential (OrbMol-v2, with a cheap continuum), with single points by B3LYP-D4 in C-PCM water in PySCF (3 atoms): 18 s on 8 vCPUs (AMD EPYC).", "relaxation of the likeliest forms by B3LYP-D4 in C-PCM water, in PySCF (3 atoms): 17 s on 4 vCPUs (AMD EPYC).", "vibrations by B3LYP-D4 in C-PCM water, in PySCF (3 atoms): 5 s on 4 vCPUs (AMD EPYC).", "def2-TZVPD single points in PySCF, in four functionals in SMD water, and in ωB97M-V also in C-PCM and a vacuum, 6 runs (3 to 27 atoms): 11 to 1,709 s each on 4 vCPUs (AMD EPYC, Intel Xeon).", "def2-TZVPD single points in PySCF, in four functionals in SMD water, and in ωB97M-V also in C-PCM and a vacuum, 3 runs (29 to 33 atoms): 835 to 1,093 s each on 8 vCPUs (AMD EPYC).", "vibrations by B3LYP-D4 in C-PCM water, in PySCF, 6 runs (20 to 33 atoms): 372 to 1,742 s each on 16 vCPUs (AMD EPYC, Intel Xeon).", "a search of outer waters by a learned potential (OrbMol-v2, with a cheap continuum), 5 runs (59 to 69 atoms): 979 to 1,392 s each on 32 vCPUs (AMD EPYC, Intel Xeon).", "relaxation with outer waters by B3LYP-D4 in C-PCM water, in PySCF, 3 runs (65 to 69 atoms): 927 to 958 s each on 32 vCPUs (AMD EPYC).", "def2-TZVPD single points in PySCF, in three functionals in SMD water, 5 runs (59 to 69 atoms): 1,333 to 1,867 s each on 32 vCPUs (AMD EPYC, Intel Xeon).", "vibrations with outer waters by B3LYP-D4 in C-PCM water, in PySCF, 7 runs (59 to 69 atoms): 2,062 to 4,397 s each on 32 vCPUs (AMD EPYC, Intel Xeon).", "a search for forms with more bound waters by a learned potential (OrbMol-v2, with a cheap continuum), with single points by B3LYP-D4 in C-PCM water in PySCF (32 atoms): 209 s on 8 vCPUs (AMD EPYC).", "relaxation with outer waters by B3LYP-D4 in C-PCM water, in PySCF, 2 runs (59 to 62 atoms): 779 to 1,105 s each on 16 vCPUs (AMD EPYC)."]}